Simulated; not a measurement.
{"formula": "Hf2Mn2Al", "space_group": "P4/mbm", "property": "magnetic moments under pressure", "method": {"name": "r²SCAN, from cells of slightly less and more volume with the shape and atoms relaxed, at 0 K", "program": "dft", "known_error": "In our tests of r²SCAN on three strongly magnetic metals, the net moment's fall with pressure was within 12% of the measured one in two of them, but three times too small in YFe₂, and in 29 crystals whose d ln m/d ln V was 1 or more, another meta-GGA found no magnetic order in half, and typically differed by a factor of two in the rest."}, "notes": ["r²SCAN can give V, Cr or Mn moments that are too large, or that the real metal lacks, and may then make it far too soft. In one test, on ten metals in which a third or more of the atoms were of those elements and had at least 1 μB, three bulk moduli were 24 to 43% below the measured ones, and the rest within 18%.", "The values leave out spin–orbit coupling.", "The remaining notes are on the crystal's structure and ground state.", "r²SCAN can give a metal moments that are too large, or that the real one lacks, and can choose the wrong order.", "r²SCAN's large moments on Mn made several metals' volumes over 5% too large in our tests."], "caution": "Some of these results are doubtful; see the notes after them.", "values": {"log_moment_slope_with_log_volume": 0.95, "hydrostatic_bulk_modulus_GPa": 108}, "structure": {"cell": {"a": 6.903, "c": 3.653}, "sites": [["Hf", "4g", 0.1691, 0.6691, 0], ["Mn", "4h", 0.3696, 0.8696, 0.5], ["Al", "2b", 0, 0, 0.5]], "relaxed_in": "r²SCAN", "starting_structure": "a guess, made by putting other elements into a known structure and scaling its cell"}, "ground_state": {"method": "r²SCAN", "program": "dft", "energy_above_hull_meV_per_atom": 129, "magnetic_order": "ferromagnetic"}, "notes_on_the_results": {"notes": ["With 2% less and more volume (steps of 0.02 in ln V), and the shape and atoms relaxed, in the same magnetic order, the pressure changes by +2.24 and −2.10 GPa, which is a bulk modulus of 108 GPa. Each 1% of volume changes a by 0.32% and c by 0.36%.", "The integral of the spin density's size, which is 1.56 μB per atom, changes by −1.92% when squeezed and by +1.87% when stretched, so d ln m/d ln V is 0.95. The net moment changes by −0.098 and +0.085 μB per formula unit.", "Its elastic constants didn't settle whether the structure is mechanically stable, and these results are for it with its symmetry kept."]}, "run_times": {"this_property": ["r²SCAN relaxation in a fixed cell, 5 runs (10 atoms, 504 k-points, spin-polarised): from 16 s (1 step) to 29 s (4 steps) on 16 vCPUs, summing to 2.0 min."]}}